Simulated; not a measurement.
{"formula": "K3Bi3SnTe8", "space_group": "R-3m", "property": "orbital make-up of the electronic states", "method": {"name": "r²SCAN+rVV10, with Löwdin's projections of the states", "program": "our DFT code", "known_error": "In our tests on 61 crystals, our DFT code and VASP agreed within 0.05 eV on a centre and 1 point on a share nine times in ten, but another choice of orbitals often changes a share by 10 to 60% of itself, and typically moves a centre by 0.1 eV, or by 0.3 for an early metal's d and 0.7 for a metal's p."}, "notes": ["Our DFT code projects the states on free atoms' orbitals, made orthogonal by Löwdin's method, and our own script averages over energy, so counts and shares are approximate.", "A shell's centre is the mean energy of the middle 80% of its filled states, over all its element's atoms, and its marks are the means around their 10% and 90% points. Its count includes its share of the bonds, so a formally empty shell has one too.", "Energies are from the valence-band top, and states are counted down to −17 eV. A shell may have gaps between its marks, so its centre is a mean and needn't be a level. Weight in a distant band can pull a mark far out, and the centre too.", "The shares of the highest filled and the lowest empty state are means over any states that are degenerate with them. Those within 0.3 eV can differ, since a flatter band nearby can outweigh that state.", "The rest of the states lies in shells that aren't named, such as most elements' outer s, or in no orbital, as between the atoms. Most metals' empty p shells aren't projected on, so their neighbours' counts and shares take in part of that weight.", "These states are calculated without spin–orbit coupling, which would split Bi 6p, Sn 5p and Te 5p.", "The remaining notes are on the crystal's structure and ground state.", "Without spin–orbit coupling, the gap in r²SCAN+rVV10 of a compound of Pb, Bi or Po can be far wider than the real one, as it is in PbTe and Bi₂Te₃."], "structure": {"cell": {"a": 8.845, "c": 25.201}, "sites": [["K", "9d", 0.5, 0, 0.5], ["Bi", "9e", 0.5, 0, 0], ["Sn", "3a", 0, 0, 0], ["Te", "6c", 0, 0, 0.2614], ["Te", "18h", 0.1585, 0.8415, 0.0688]], "relaxed_in": "r²SCAN+rVV10", "starting_structure": "a calculated one from the Alexandria database"}, "values": {"filled_shells": {"K 3p": {"electrons_per_atom": 6.0, "centre_eV": -13.81, "lower_mark_eV": -13.9, "upper_mark_eV": -13.7}, "Bi 6s": {"electrons_per_atom": 2.0, "centre_eV": -10.2, "lower_mark_eV": -12.2, "upper_mark_eV": -3.7}, "Bi 6p": {"electrons_per_atom": 2.5, "centre_eV": null, "lower_mark_eV": null, "upper_mark_eV": -1.6}, "Sn 5s": {"electrons_per_atom": 1.4, "centre_eV": -7.1, "lower_mark_eV": -11.0, "upper_mark_eV": -6.2}, "Sn 5p": {"electrons_per_atom": 2.2, "centre_eV": null, "lower_mark_eV": null, "upper_mark_eV": -1.6}, "Te 5s": {"electrons_per_atom": 1.8, "centre_eV": -10.13, "lower_mark_eV": -11.6, "upper_mark_eV": -7.6}, "Te 5p": {"electrons_per_atom": 4.6, "centre_eV": -1.52, "lower_mark_eV": -3.8, "upper_mark_eV": -0.3}}, "shares_within_0.3_eV_of_the_valence_band_top_percent": {"Te 5p": 90, "Bi 6s": 7, "Bi 6p": 1, "the rest": 2}, "shares_within_0.3_eV_of_the_conduction_band_bottom_percent": {"Te 5p": 62, "Sn 5s": 27, "Te 5s": 2, "Sn 5p": 1, "the rest": 8}, "shares_of_the_highest_filled_state_percent": {"Te 5p": 89, "Bi 6s": 10, "the rest": 2}, "shares_of_the_lowest_empty_state_percent": {"Te 5p": 60, "Sn 5s": 28, "Te 5s": 2, "the rest": 9}}, "ground_state": {"method": "r²SCAN+rVV10", "program": "our DFT code", "energy_above_hull_meV_per_atom": 39, "magnetic_order": "none"}, "notes_on_the_results": {"notes": ["Part of Bi 6p lies far down, among the s bands, which pull its lower mark down to −8.5 eV, and can pull its centre too, which comes out at −3.19 eV, so neither is given as a value.", "Part of Sn 5p lies far down, among the s bands, which pull its lower mark down to −10.5 eV, and can pull its centre too, which comes out at −3.90 eV, so neither is given as a value.", "The highest energy at which K 3p holds most of the states is −13.73 eV, and the next band begins 1.10 eV above that."]}, "run_times": {"this_property": ["Our DFT code, r²SCAN+rVV10 single point with density of states (15 atoms, 4×4×4 k-mesh, 8×8×8 k-mesh for the density of states): 81 s on 16 vCPUs (Intel Xeon)."]}}